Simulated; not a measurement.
{"formula": "C2H3N3OS", "space_group": "P-1", "property": "Bader charges", "method": {"name": "r²SCAN+rVV10, with Bader's analysis of the density", "program": "our DFT code", "known_error": "In our tests on over 100 crystals, our DFT code's and VASP's mean charges of an element differed by 0.01 e in the median, and by about 0.3 e at most, in perchlorates, where our DFT code's match a calculation with all the electrons."}, "notes": ["Sites are numbered by element in the order of the structure's list, and are given only where an element's atoms differ by 0.05 e or more.", "A Bader charge is not an oxidation state: in a salt it's usually smaller, and in an alloy it also counts how the atoms share the space.", "Our own script averages the atoms' charges, and gives any maximum of the density on a bond between two like atoms of a non-metal or metalloid to those atoms.", "The remaining notes are on the crystal's structure and ground state.", "In a crystal of molecules, the gap in r²SCAN+rVV10 was typically 35 to 45% narrower than by G₀W₀ in our tests."], "values": {"mean_charges_e": {"C": 1.29, "H": 0.5, "O": -1.25, "N": -1.01, "S": 0.19}, "charges_of_unlike_sites_e": {"C1": 1.11, "C2": 1.48, "C3": 1.12, "C4": 1.49, "C5": 1.48, "C6": 1.08, "H1": 0.5, "H2": 0.54, "H3": 0.46, "H4": 0.54, "H5": 0.46, "H6": 0.54, "H7": 0.51, "H8": 0.5, "H9": 0.45, "N1": -1.28, "N2": -0.83, "N3": -0.84, "N4": -0.91, "N5": -0.91, "N6": -0.92, "N7": -1.29, "N8": -0.83, "N9": -1.26}, "mean_basin_volumes_Å3": {"C": 5.8, "H": 3.0, "O": 17.7, "N": 14.1, "S": 22.9}}, "structure": {"cell": {"a": 6.952, "b": 10.033, "c": 10.452, "alpha": 64.95, "beta": 74.97, "gamma": 78.68}, "sites": [["C", "2i", 0.1125, 0.4834, 0.1804], ["C", "2i", 0.178, 0.0495, 0.523], ["C", "2i", 0.2305, 0.9057, 0.1055], ["C", "2i", 0.2619, 0.1102, 0.8624], ["C", "2i", 0.328, 0.4421, 0.9673], ["C", "2i", 0.3536, 0.8006, 0.5523], ["H", "2i", -0.0046, 0.3791, 0.3917], ["H", "2i", 0.0515, 0.9544, 0.743], ["H", "2i", 0.09, 0.434, 0.688], ["H", "2i", 0.06, 0.238, 0.9613], ["H", "2i", 0.1587, 0.7791, 0.3182], ["H", "2i", 0.2378, 0.6619, 0.8454], ["H", "2i", 0.3359, 0.6947, 0.2146], ["H", "2i", 0.4309, 0.3077, 0.5475], ["H", "2i", 0.475, 0.5905, 0.632], ["O", "2i", 0.1011, 0.1777, 0.4885], ["O", "2i", 0.2888, 0.1961, 0.7353], ["O", "2i", 0.4393, 0.4032, 0.8742], ["N", "2i", 0.0135, 0.4798, 0.3109], ["N", "2i", 0.1085, 0.601, 0.0621], ["N", "2i", 0.1285, 0.028, 0.1093], ["N", "2i", 0.1511, 0.1394, 0.9747], ["N", "2i", 0.1528, 0.9414, 0.6551], ["N", "2i", 0.2303, 0.5761, 0.9469], ["N", "2i", 0.2299, 0.7776, 0.2212], ["N", "2i", 0.2477, 0.8036, 0.6735], ["N", "2i", 0.4534, 0.6755, 0.5381], ["S", "2i", 0.2641, 0.3304, 0.1578], ["S", "2i", 0.3447, 0.9695, 0.4044], ["S", "2i", 0.3609, 0.9182, 0.9339]], "relaxed_in": "r²SCAN+rVV10", "starting_structure": "a measured one from the Crystallography Open Database"}, "ground_state": {"method": "r²SCAN+rVV10", "program": "our DFT code", "energy_above_hull_meV_per_atom": 181, "magnetic_order": "none"}, "notes_on_the_results": {"notes": ["The basins leave out 2% of the cell, where the density is under 0.001 electrons per bohr³.", "The remaining notes are on the crystal's structure and ground state.", "Its volume ends 8% smaller than in the measured structure from which it began. The calculation leaves out thermal and zero-point expansion."]}, "run_times": {"this_property": ["Our DFT code, r²SCAN+rVV10 single point with Bader charges (60 atoms, 72 k-points): 50 s on 16 vCPUs (Intel Xeon)."]}}